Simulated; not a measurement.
{"formula": "La8IrCu2", "space_group": "C2/m", "property": "Bader charges", "method": {"name": "r²SCAN, with Bader's analysis of the density", "program": "our DFT code", "known_error": "In our tests on over 100 crystals, our DFT code's and VASP's mean charges of an element differed by 0.01 e in the median, and by about 0.3 e at most, in perchlorates, where our DFT code's match a calculation with all the electrons."}, "notes": ["Sites are numbered by element in the order of the structure's list, and are given only where an element's atoms differ by 0.05 e or more.", "A Bader charge is not an oxidation state: in a salt it's usually smaller, and in an alloy it also counts how the atoms share the space.", "Our own script averages the atoms' charges, and gives any maximum of the density on a bond between two like atoms of a non-metal or metalloid to those atoms.", "Electrons between the atoms, as in an electride, count as an atom's unless the density has a maximum there.", "The values leave out spin–orbit coupling."], "values": {"mean_charges_e": {"La": 0.73, "Ir": -2.44, "Cu": -1.69}, "charges_of_unlike_sites_e": {"La1": 0.4, "La2": 0.96, "La3": 0.66, "La4": 0.89}, "mean_basin_volumes_Å3": {"La": 29.0, "Ir": 35.9, "Cu": 29.0}}, "structure": {"cell": {"a": 18.385, "b": 5.174, "c": 6.946, "beta": 98.88}, "sites": [["La", "4i", 0.0864, 0, 0.4334], ["La", "4i", 0.1625, 0, 0.9621], ["La", "4i", 0.2982, 0, 0.6585], ["La", "4i", 0.4669, 0, 0.2043], ["Ir", "2a", 0, 0, 0], ["Cu", "4i", 0.3066, 0, 0.2539]], "relaxed_in": "r²SCAN", "starting_structure": "a calculated one from the Alexandria database"}, "ground_state": {"method": "r²SCAN", "program": "our DFT code", "energy_above_hull_meV_per_atom": 41, "magnetic_order": "none"}, "run_times": {"this_property": ["Our DFT code, r²SCAN single point with Bader charges (11 atoms, 288 k-points): 27 s on 16 vCPUs (AMD EPYC)."]}}